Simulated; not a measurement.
{"formula": "Ag2HgSiS4", "space_group": "Pmn2_1", "property": "point defect", "of": {"defect": "interstitial H"}, "method": {"name": "r²SCAN supercell at one k-point, searched from several starting structures in PBEsol, corrected for its size, and set against HSE06's band edges", "program": "VASP 6.6.1, with our DFT code for the band edges and the permittivity, and pydefect 0.10.1 for the correction", "known_error": "Hydrogen's levels were 0.07 eV from measured ones on average in eight semiconductors; formation energies were 0.5 eV off for Schottky and Frenkel pairs, nearly all in halides, and a like calculation of neutral oxygen vacancies was 0.8 eV off."}, "notes": ["Charges from +1 to −1 were calculated, in a supercell of 48 atoms whose images lie 9.7 Å apart. There, at one mean-value k-point, away from Γ, VASP relaxed twelve defect structures with PBEsol, and then, with r²SCAN, the best at each charge that the defect held. A relaxation stops, often at its first step in the second functional, once it is predicted to gain under 4 meV more in the first or 8 meV in the second, and that gain is counted. One that runs out of steps may have up to 50 meV left. The size correction (after Kumagai and Oba) uses a static permittivity of 9.7 to 16.7 by axis.", "H₂ is taken as no richer than at 1000 K and 1 bar, and all else is at 0 K. Steam and hydrogen's other gaseous compounds are counted only as solids at 0 K, so in a crystal that hydrogen reduces easily the true formation energy is higher.", "Only its likeliest places were calculated, so a lower one may have been missed. Only the nearest neighbours are listed, so longer bonds may be left out.", "The remaining notes are on the crystal's structure and ground state.", "r²SCAN puts Cu's and Ag's filled d levels too high, so such a compound's gap is typically 0.6 to 1.1 eV too narrow, and can close."], "structure": {"cell": {"a": 7.665, "b": 7.04, "c": 6.636}, "sites": [["Ag", "4b", 0.2412, 0.1707, 0], ["Hg", "2a", 0, 0.3673, 0.4858], ["Si", "2a", 0, 0.6756, 0.9825], ["S", "2a", 0, 0.3913, 0.8726], ["S", "2a", 0, 0.6852, 0.3037], ["S", "4b", 0.2252, 0.827, 0.8778]], "relaxed_in": "r²SCAN", "starting_structure": "a guess, made by putting other elements into another crystal's structure, and relaxing or resizing it with learned potentials"}, "values": {"host_band_gap_eV": 1.65, "stable_charges": [1, -1], "transition_levels": [{"charges": "+1/-1", "above_valence_band_eV": 1.36, "below_conduction_band_eV": 0.29}], "formation_energy_with_fermi_level_at_valence_band_top_eV": {"+1": 0.24, "-1": 2.97}, "formation_energy_with_fermi_level_in_mid_gap_eV": 1.07, "growth_for_these_energies": {"favours_the_defect": "most", "chemical_potentials_from_elements_at_0_K_eV": {"H": -0.71}, "in_equilibrium_with": ["H₂ gas at 1000 K and 1 bar"]}}, "ground_state": {"method": "r²SCAN", "program": "our DFT code", "energy_above_hull_meV_per_atom": 0, "magnetic_order": "none"}, "notes_on_the_results": {"notes": ["Aligned by the mean electrostatic potential, HSE06's valence-band top lies 0.50 eV below r²SCAN's, and its conduction-band bottom 0.23 eV above r²SCAN's, whose gap is 0.93 eV with the supercell's settings. These values leave out spin–orbit coupling, which hardly changes the ground state's gap. Unless it is said below, a deep level stays put while those edges move, so its depth changes by that edge's shift.", "The level (+1/−1) takes more than one electron at once (negative U), and there the charge 0 lies 0.27 eV higher by a hydrogen-like estimate.", "At a charge of +1, it has 1 S at 1.37 Å, and one Ag atom has moved 1.0 Å away from it. At a charge of −1, it has 1 Hg at 1.66 Å."]}, "run_times": {"this_property": ["Our DFT code, r²SCAN single point (16 atoms, 36 k-points): 14 s on 4 vCPUs (AMD EPYC).", "Our DFT code, HSE06 single point (16 atoms, 54 k-points): 2.8 min on 16 vCPUs (AMD EPYC).", "Our DFT code, r²SCAN single point with band energies (16 atoms, 54 k-points, bands at 4 k-points): 20 s on 4 vCPUs (AMD EPYC).", "Our DFT code, r²SCAN DFPT Γ-point phonons, permittivity and Born charges with their ground state (16 atoms, 72 k-points, 294-point k-mesh for the density and further k-points of its own for the field's response): 4.0 min on 16 vCPUs (AMD EPYC).", "Our DFT code, r²SCAN DFPT Γ-point phonons with their ground state (16 atoms, 250 k-points): 3.8 min on 16 vCPUs (AMD EPYC).", "pydefect, finite-size charge corrections, 18 runs: 2 to 3 s each on 4 vCPUs (AMD EPYC), summing to 44 s.", "Its runs, timed or not, include those on the perfect crystal, and any on an element, but not those behind its hull of competing phases."]}}